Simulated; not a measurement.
{"formula": "Cr2RhC", "space_group": "R-3m", "property": "altermagnetism and spin splitting", "method": {"name": "r²SCAN", "program": "dft", "known_error": "Its classing of a given order agreed with a second analysis for all 137 antiferromagnets in our tests, so it is as sure as the calculated order and structure."}, "notes": ["The remaining notes are on the crystal's structure and ground state.", "r²SCAN puts the magnetic metals Cr, Fe and Co too low in energy beside many of their compounds, so one that has been made can seem unstable, most of all where that element is among its competing phases.", "r²SCAN can give a metal moments that are too large, or that the real one lacks, and can choose the wrong order."], "caution": "The crystal's structure or ground state is in some doubt; see the notes after the results.", "structure": {"cell": {"a": 2.795, "c": 19.771}, "sites": [["Cr", "6c", 0, 0, 0.2255], ["Rh", "3a", 0, 0, 0], ["C", "3b", 0, 0, 0.5]], "relaxed_in": "r²SCAN", "starting_structure": "a calculated one from the Alexandria database"}, "values": {"is_altermagnet": false, "largest_spin_moment_within_a_sphere_μB": 1.7}, "ground_state": {"method": "r²SCAN", "program": "dft", "energy_above_hull_meV_per_atom": 77, "magnetic_order": "antiferromagnetic"}, "notes_on_the_results": {"notes": ["In the calculated order, spins are opposed in 2/3 of the Cr–Cr pairs at 2.80 Å and in 1/3 at 2.83 Å. The real crystal's pattern can be another.", "It isn't an altermagnet, since a translation takes one spin's atoms to the other's, which makes the two spins' bands the same at every k-point. None of the orders that were searched is one.", "The remaining notes are on the crystal's structure and ground state.", "In its magnetic order, a distortion shifts atoms by up to 0.06 Å, which is averaged out in the structure that is given."]}}